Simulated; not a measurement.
{"formula": "TiMnSi4", "space_group": "P2", "property": "plasma frequency and Fermi velocity", "method": {"name": "r²SCAN", "program": "The DFT code and BoltzTraP2 26.3.1", "known_error": "In our tests on 28 metals, its plasma frequencies missed the measured ones by 13% in the median and were mostly too high, most of all in the magnets Fe and FeSn, at 1.7 and 2.6 times the measured."}, "notes": ["BoltzTraP2 interpolated the bands from 968 irreducible k-points. The sums over the Fermi surface are at 300 K, without spin–orbit coupling. The plasma frequency is Drude's, unscreened. All electrons are taken to have one mean free path λ, which isn't calculated. Correlations that make electrons heavier are left out.", "These are the figures of the magnetic order that is given, and can change much with that order.", "The remaining notes are on the crystal's structure and ground state.", "r²SCAN can give a metal moments that are too large, or that the real one lacks, and can choose the wrong order."], "values": {"plasma_frequency_eV": 1.83, "rms_fermi_velocity_1e5_m_per_s": 2.14, "resistivity_times_mean_free_path_1e-16_ohm_m2": 33.5, "lowest_plasma_frequency_eV": 1.51, "highest_plasma_frequency_eV": 2.29, "resistivity_times_mean_free_path_along_best_axis_1e-16_ohm_m2": 21.5, "resistivity_times_mean_free_path_along_worst_axis_1e-16_ohm_m2": 51.8}, "structure": {"cell": {"a": 4.547, "b": 12.843, "c": 4.574, "beta": 119.17}, "sites": [["Ti", "1a", 0, 0, 0], ["Ti", "1a", 0, 0.4959, 0], ["Ti", "1c", 0.5, 0.6644, 0], ["Mn", "1b", 0, 0.3305, 0.5], ["Mn", "1b", 0, 0.834, 0.5], ["Mn", "1c", 0.5, 0.1639, 0], ["Si", "2e", 0.1728, 0.167, 0.3426], ["Si", "2e", 0.1749, 0.6664, 0.341], ["Si", "2e", 0.3359, 0.496, 0.6567], ["Si", "2e", 0.3354, 0.8314, 0.1737], ["Si", "2e", 0.3369, 0.998, 0.6638], ["Si", "2e", 0.342, 0.3288, 0.1692]], "relaxed_in": "r²SCAN", "starting_structure": "a calculated one from the Alexandria database"}, "ground_state": {"method": "r²SCAN", "program": "dft", "energy_above_hull_meV_per_atom": 88, "magnetic_order": "antiferromagnetic"}, "notes_on_the_results": {"notes": ["The plasma frequency is 2.29 eV at 10° from [101], 1.59 at 10° from [10−1] and 1.51 along b, with a root mean square of 1.83. On their own k-mesh, these sums have 0.36 states per eV and atom at the Fermi level.", "The resistivity times λ is 21.5 × 10⁻¹⁶ Ω m² at 19° from the normal to the bc plane, 42.4 at 19° from c and 51.8 along b, with a harmonic mean of 33.5."]}, "run_times": {"this_property": ["r²SCAN single point with band energies, 9 runs (36 atoms, 192 k-points, spin-polarised): from 1.8 min (bands at 56 k-points) to 5.0 min (bands at 323 k-points) on 16 vCPUs, summing to 33 min.", "BoltzTraP2, band interpolation and Boltzmann transport, 4 runs (36 atoms, 22 bands): from 4 s (56 irreducible k-points) to 9 s (968 irreducible k-points) on 4 vCPUs (AMD EPYC), summing to 24 s.", "Together these used 8.7 vCPU-hours."]}}